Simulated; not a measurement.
{"formula": "Ca4LaMg5", "space_group": "P4/mmm", "property": "plasma frequency and Fermi velocity", "method": {"name": "r²SCAN", "program": "The DFT code and BoltzTraP2 26.3.1", "known_error": "In our tests on 28 metals, its plasma frequencies missed the measured ones by 13% in the median and were mostly too high, most of all in the magnets Fe and FeSn, at 1.7 and 2.6 times the measured."}, "notes": ["BoltzTraP2 interpolated the bands from 180 irreducible k-points. The sums over the Fermi surface are at 300 K, without spin–orbit coupling. The plasma frequency is Drude's, unscreened. All electrons are taken to have one mean free path λ, which isn't calculated. Correlations that make electrons heavier are left out.", "These are the figures of the magnetic order that is given, and can change much with that order."], "caution": "The crystal's structure or ground state is in some doubt; see the notes after the results.", "values": {"plasma_frequency_eV": 3.75, "rms_fermi_velocity_1e5_m_per_s": 4.64, "resistivity_times_mean_free_path_1e-16_ohm_m2": 17.4, "lowest_plasma_frequency_eV": 3.22, "highest_plasma_frequency_eV": 3.99, "resistivity_times_mean_free_path_along_best_axis_1e-16_ohm_m2": 15.6, "resistivity_times_mean_free_path_along_worst_axis_1e-16_ohm_m2": 22.9, "spin_polarisation_of_current_percent": -5}, "structure": {"cell": {"a": 3.958, "c": 20.119}, "sites": [["Ca", "2g", 0, 0, 0.2014], ["Ca", "2g", 0, 0, 0.4004], ["La", "1a", 0, 0, 0], ["Mg", "1d", 0.5, 0.5, 0.5], ["Mg", "2h", 0.5, 0.5, 0.102], ["Mg", "2h", 0.5, 0.5, 0.3016]], "relaxed_in": "r²SCAN", "starting_structure": "a calculated one from the Alexandria database"}, "ground_state": {"method": "r²SCAN", "program": "dft", "energy_above_hull_meV_per_atom": 20, "magnetic_order": "ferromagnetic", "kind_of_order_is_decided_in_this_method": false}, "notes_on_the_results": {"notes": ["The plasma frequency is 3.99 eV in the ab plane and 3.22 along c, with a root mean square of 3.75.", "The resistivity times λ is 15.6 × 10⁻¹⁶ Ω m² in the ab plane and 22.9 along c, with a harmonic mean of 17.4.", "The mean plasma frequency is 2.58 eV for the majority spin and 2.72 eV for the minority spin, which add in squares. In these sums the two spins have 0.41 and 0.38 states per eV and atom, with root-mean-square velocities of 4.43 and 4.86 × 10⁵ m/s. With one relaxation time, the current's spin polarisation is 5%, in favour of the minority spin.", "The remaining notes are on the crystal's structure and ground state.", "The magnetic order is undecided, since the lowest states are too close to rank with confidence. DFT often gives a metal weak moments that the real one lacks, so this one's may not be real."]}, "run_times": {"this_property": ["r²SCAN single point with band energies, 5 runs (10 atoms, 324 k-points, spin-polarised): from 18 s (bands at 180 k-points) to 46 s (bands at 320 k-points) on 16 vCPUs (AMD EPYC), summing to 2.6 min.", "BoltzTraP2, band interpolation and Boltzmann transport, 3 runs (10 atoms, 20 bands): from 5 s (44 irreducible k-points) to 7 s (180 irreducible k-points) on 4 vCPUs (AMD EPYC), summing to 19 s.", "Together these used 42 vCPU-minutes."]}}